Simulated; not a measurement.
{"formula": "MgZnSeS", "space_group": "R3m", "property": "surface energy and band edges", "of": {"face": "(1 1 -2 0)", "termination": "MgZnSeS, with MgZnSeS at 2.00 Å beneath it as cut"}, "method": {"name": "r²SCAN on a slab, with HSE06 for the band edges that are marked so", "program": "dft", "known_error": "In our tests on ten faces, ionisation energies were on average 0.4 eV off in HSE06 and 0.8 in r²SCAN, and up to 1.1 and 1.7 too low (MgO), and seven faces' affinities 0.3 and 0.4 eV off on average, and up to 0.9 and 1.2; the surface energy is untested."}, "notes": ["The cut breaks 4.4 Mg–S (2.44 Å) and 4.4 Zn–Se (2.46 Å) bonds per nm², for the two new faces together.", "The slab is bare and stoichiometric. A learned potential (PET-OMat) chose its cut and starting positions, from which r²SCAN relaxed it, with its middle held. A reconstruction may have been missed.", "The remaining notes are on the crystal's structure and ground state.", "The gap in r²SCAN is typically 20 to 30% too narrow, by our tests."], "structure": {"cell": {"a": 4.011, "c": 19.619}, "sites": [["Mg", "3a", 0, 0, 0], ["Zn", "3a", 0, 0, 0.4923], ["Se", "3a", 0, 0, 0.8683], ["S", "3a", 0, 0, 0.3731]], "relaxed_in": "r²SCAN", "starting_structure": "a calculated one from the Alexandria database", "slab": {"atoms": 40, "thickness_A": 20.1, "surface_cell": {"a": 6.94, "b": 6.95, "gamma": 109.5}}}, "values": {"surface_energy_J_per_m2": 0.55, "ionisation_energy_eV": 6.09, "electron_affinity_eV": 3.56, "ionisation_energy_hse06_eV": 6.45, "electron_affinity_hse06_eV": 3.42, "gap_at_face_eV": 2.53, "tensile_surface_stress_averaged_over_directions_N_per_m": 0.1, "outer_atoms_move_out_from_slab_middle_A": {"Mg": -0.37, "Zn": -0.46, "Se": 0.16, "S": 0.08}}, "ground_state": {"method": "r²SCAN", "program": "dft", "energy_above_hull_meV_per_atom": 26, "magnetic_order": "none"}, "run_times": {"this_property": ["The learned potential PET-OMat, first guess at the structure, which DFT may not use (4 atoms): 9 s on 4 vCPUs (AMD EPYC).", "The learned potential PET-OMat, screening and relaxations of candidate slabs, 4 runs (at most 128 atoms): from 34 s (1 face) to 3.5 min (12 faces) on 16 vCPUs (AMD EPYC), summing to 5.8 min.", "r²SCAN relaxation in a fixed cell, 4 runs (cell with vacuum): from 23 s (24 atoms, 8 k-points, 5 steps) to 31 s (32 atoms, 8 k-points, 6 steps) on 16 vCPUs (AMD EPYC), summing to 1.8 min.", "r²SCAN single point, 9 runs: from 6 s (4 atoms, 108 k-points) to 1.9 min (4 atoms, 2,450 k-points) on 4 vCPUs (AMD EPYC), summing to 4.6 min.", "r²SCAN single point, 8 runs (cell with vacuum): from 20 s (40 atoms, 9 k-points) to 4.5 min (32 atoms, 98 k-points) on 16 vCPUs, summing to 11 min.", "r²SCAN single point with band energies, 2 runs (cell with vacuum): 53 s (40 atoms, 9 k-points, bands at 20 k-points) and 59 s (32 atoms, 15 k-points, bands at 26 k-points) on 16 vCPUs (AMD EPYC).", "r²SCAN single point with band energies (4 atoms, 108 k-points, bands at 1 k-point): 5 s on 4 vCPUs (AMD EPYC).", "HSE06 single point (4 atoms, 108 k-points): 10 s on 16 vCPUs (AMD EPYC).", "HSE06 single point, 2 runs (cell with vacuum): 3.8 min (24 atoms, 6 k-points) and 5.5 min (28 atoms, 4 k-points) on 16 vCPUs (AMD EPYC).", "Together these used 8.4 vCPU-hours.", "These runs were for 5 cuts of its faces together."]}}